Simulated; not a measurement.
{"formula": "Nb5Si3", "space_group": "I4/mcm", "property": "relaxed structure and ground state", "method": {"name": "rVV10", "program": "VASP 6.6.1", "in_general": "The crystal is relaxed with density functional theory in VASP, a plane-wave PAW code, using rVV10, a nonlocal van der Waals functional, with spin. DFT starts from a learned potential's guess (PET-MAD or PET-OMat) where that lies near the starting structure, and from the starting structure too where the guess goes far. A few collinear magnetic orders are tried wherever a moment survives, and the relaxation keeps the starting symmetry unless such an order lowers it. All this is at 0 K, for perfectly ordered crystals, without zero-point energy, spin–orbit coupling or a Hubbard U. VASP gives the energies, forces and stresses, and our own optimiser moves the atoms and the cell, with the stress corrected for the finite cutoff."}, "structure": {"cell": {"a": 6.628, "c": 11.984}, "sites": [["Nb", "4c", 0, 0, 0], ["Nb", "16l", 0.1658, 0.6658, 0.1492], ["Si", "4a", 0, 0, 0.25], ["Si", "8h", 0.3709, 0.8709, 0]], "relaxed_in": "rVV10", "starting_structure": "a measured one from the Crystallography Open Database", "before_relaxation": {"space_group": "I4/mcm", "cell": {"a": 6.57, "c": 11.884}, "sites": [["Nb", "4c", 0, 0, 0], ["Nb", "16l", 0.166, 0.666, 0.15], ["Si", "4a", 0, 0, 0.25], ["Si", "8h", 0.375, 0.875, 0]]}}, "values": {"volume_Å3_per_atom": 16.45, "density_g_per_cm3": 6.92, "formation_energy_eV_per_atom": -0.609, "band_gap_eV": 0.0, "magnetic_order": "none"}, "measured": ["Measured at an unlisted temperature: a = 6.570 Å and c = 11.884 Å (Monatshefte für Chemie 86, 859, 1955; COD 1528784). The relaxed volume is 2.6% larger. In the measured cell, the relaxed fractional coordinates put every atom within 0.04 Å of its measured place. One Si atom's nearest Si in the measured crystal lies at 2.32 Å, and in the relaxed one those two lie 2.42 Å apart. Either the calculation or the measurement may be at fault, since published coordinates are often much less sure than the cell."], "notes_on_the_results": {"notes": ["Relaxed Nb₅Si₃: space group I4/mcm, 16 atoms in the primitive cell, 16.45 Å³ per atom, 6.92 g/cm³", "Neighbours: Nb1 has 6 Si (4 at 2.60 and 2 at 3.00 Å) and 8 Nb at 3.05 Å. Nb2 has 5 Si (1 at 2.63, 2 at 2.66 and 2 at 2.75 Å) and 11 Nb at 2.89 to 3.58 Å. Si1 has 10 Nb (8 at 2.75 and 2 at 3.00 Å). Si2 has 1 Si at 2.42 Å and 8 Nb (2 at 2.60, 2 at 2.63 and 4 at 2.66 Å).", "Formation energy: −0.609 eV per atom, from bcc Nb (space group Im-3m) and Si (space group Fd-3m).", "Magnetism: no moments. No lower state came from starting with parallel spins.", "Band gap (rVV10): none, so it is a metal. The density of states at the Fermi level, averaged over about 0.1 eV, is 0.41 per eV per atom."]}, "run_times": {"this_calculation": ["VASP, rVV10 single point, 4 runs (16 atoms): from 62 s (5×5×5 k-mesh, light settings) to 2.9 min (5×5×5 k-mesh, spin-polarised, light settings) on 32 vCPUs, summing to 6.9 min.", "The learned potential PET-OMat, finite-difference Hessian to precondition DFT's relaxation, 2 runs (16 atoms): 12 to 14 s each on 4 vCPUs (AMD EPYC).", "VASP, rVV10 relaxation, 2 runs (16 atoms, 3 steps): 4.3 min (75 k-points) and 5.2 min (200 k-points) on 32 vCPUs (Intel Xeon).", "VASP, rVV10 single point with band energies (16 atoms, 200 k-points, bands at 61 k-points): 2.9 min on 32 vCPUs (Intel Xeon).", "Together these used 10 vCPU-hours."]}}